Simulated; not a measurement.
{"formula": "Hg3HfSe2Cl6", "space_group": "P2_1/c", "property": "relaxed structure and formation energy", "method": {"name": "r²SCAN+rVV10", "program": "dft", "known_error": "On layered crystals in our tests, it missed measured formation enthalpies by 0.08 eV per atom and volumes by 1.9% on average. Its competing phases and elements may have used any of our builds. Put on one zero, their energies agreed within 0.13 meV per atom in nine of ten, but about one magnetic run in fifty ended in another state."}, "notes": ["A learned potential took the relaxation's first steps, and DFT finished it. No distortion of lower symmetry was looked for, except any that an order of spins or orbitals brings, so the crystal may be unstable against one.", "The values with spin–orbit coupling rest on a further run, with no atom moved. All the others leave it out.", "The hull is built from a list of measured and predicted phases of these elements, in the same method. Most of those were relaxed by a learned potential and then loosely by DFT, which in a few left the potential's cell as it was.", "In our tests the cohesive energies of 22 transition metals missed by 0.4 eV per atom on average, and a compound carries its elements' errors in proportion.", "A label such as Hg1 counts that element's sites, in the structure's order.", "Our list of phases has no other structure of this formula, so none was compared.", "The gap of a halide in r²SCAN+rVV10 is typically 25 to 35% too narrow, by our tests."], "structure": {"cell": {"a": 6.525, "b": 7.512, "c": 13.135, "beta": 92.38}, "sites": [["Hg", "2a", 0, 0, 0], ["Hg", "4e", 0.0027, 0.1978, 0.2644], ["Hf", "2d", 0.5, 0, 0.5], ["Se", "4e", 0.1891, 0.539, 0.67], ["Cl", "4e", 0.1804, 0.6462, 0.9417], ["Cl", "4e", 0.3515, 0.0572, 0.6653], ["Cl", "4e", 0.3646, 0.2175, 0.9319]], "relaxed_in": "r²SCAN+rVV10", "before_relaxation": {"source": "a measured one from the Crystallography Open Database", "space_group": "P2_1/c", "cell": {"a": 6.627, "b": 7.499, "c": 13.095, "beta": 91.99}, "sites": [["Hg", "2a", 0, 0, 0], ["Hg", "4e", 0.0065, 0.2038, 0.2627], ["Hf", "2d", 0.5, 0, 0.5], ["Se", "4e", 0.1815, 0.537, 0.669], ["Cl", "4e", 0.1884, 0.6482, 0.9418], ["Cl", "4e", 0.3505, 0.0517, 0.6661], ["Cl", "4e", 0.362, 0.2186, 0.9334]]}}, "values": {"formation_energy_eV_per_atom": -1.284, "energy_above_hull_meV_per_atom": 0, "cohesive_energy_eV_per_atom": 3.13, "band_gap_eV": 3.24, "gap_is_direct": false, "least_direct_gap_eV": 3.28, "density_g_per_cm3": 5.94, "volume_Å3_per_atom": 26.8, "magnetic_order": "none", "formation_energy_with_spin_orbit_eV_per_atom": -1.281, "band_gap_with_spin_orbit_eV": 3.22, "least_direct_gap_with_spin_orbit_eV": 3.28, "dimensions_of_bonding": 2, "is_polar": false, "nearest_neighbours_Å": {"Hf–Cl": 2.45, "Hg–Se": 2.51}, "neighbours": {"Hg1 and Hg2": "2 Se at 2.51 to 2.52 Å (170 to 180° apart) and 4 Cl at 3.02 to 3.24 Å [more Cl from 3.64 Å]", "Hf": "6 Cl at 2.45 Å [HfCl₆ octahedron]", "Se": "3 Hg (2 at 2.51 and 1 at 2.52 Å)", "Cl1, Cl2 and Cl3": "1 Hf at 2.45 Å and 2 Hg at 3.02 to 3.24 Å"}, "shortest_distances_of_other_pairs_Å": {"Hg–Hg": 3.77}, "lowest_mixture_of_other_formulas": [{"formula": "Hg3Se2Cl2", "space_group": "I2_13", "share_of_atoms": 0.583, "formation_energy_eV_per_atom": -0.589, "structure_is_from": "the Materials Project"}, {"formula": "HfCl4", "space_group": "P2/c", "share_of_atoms": 0.417, "formation_energy_eV_per_atom": -2.168, "structure_is_from": "the Materials Project"}], "energy_above_that_mixture_meV_per_atom": -37}, "measured": ["Measured at an unlisted temperature: a = 6.627 Å, b = 7.499 Å, c = 13.095 Å and β = 91.99° (Beck and Hedderich, Journal of Solid State Chemistry 172, 12, 2003; COD 1534926). The relaxed volume is 1.1% smaller. In the measured cell, the relaxed fractional coordinates put every atom within 0.06 Å of its measured place.", "Measured on Hg3Se2HfCl6 (monoclinic): density 5.88 g/cm³ (calculated from X-ray cell).", "Measured: volume 27.10 Å³/atom (diffraction)."], "notes_on_the_results": {"notes": ["Through its 2 Se and 4 Cl, each Hg shares edges with 4 Hg, and corners with 4 Hf. Through its 6 Cl, Hf shares corners with 12 Hg.", "The strongest bonds, judged by their lengths, form layers and separate HfCl₆ groups, and the shortest contact between those is Hg–Cl at 3.02 Å.", "The formation energy is relative to solid Hg, hcp Hf, trigonal Se and Cl₂ molecules.", "No moments survive from a start with parallel spins.", "The band gap is indirect, from a point near k = (0.09, 0, 0.47) to Γ. At their nearest, the two edges' k-points lie 0.24 Å⁻¹ apart. The least direct gap lies at Γ. Here k is in the reciprocal axes of the conventional cell."]}, "run_times": {"relaxation_and_ground_state": ["r²SCAN+rVV10 single point, 2 runs (24 atoms): 14 s (12 k-points) and 22 s (18 k-points, spin-polarised) on 4 vCPUs.", "r²SCAN+rVV10 relaxation, 2 runs (24 atoms): 4 s (64 k-points, 2 steps) and 5 s (18 k-points, 8 steps) on one H100 GPU.", "r²SCAN+rVV10 single point with band energies, 2 runs (24 atoms, 18 k-points): 20 s (bands at 32 k-points) and 21 s (bands at 68 k-points) on 16 vCPUs (AMD EPYC).", "r²SCAN+rVV10+SOC single point with band energies (24 atoms, 12 k-points, bands at 11 k-points): 28 s on 16 vCPUs (AMD EPYC).", "Together these used 21 vCPU-minutes and 9 s of an H100."]}}